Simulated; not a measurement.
{"formula": "YAgAu2Ga2", "space_group": "P-3m1", "property": "optical response and colour of a metal", "method": {"name": "r²SCAN", "program": "dft", "known_error": "In our tests on 21 metals, its reflectance near 633 nm missed the measured one by 4 percentage points in the median, but by 19 to 28 in copper, TiN and AuAl₂, and in an earlier test by 38 in VN."}, "notes": ["The spectrum is that of independent particles, without local fields or spin–orbit coupling. The free electrons' damping isn't calculated, but taken as 0.1 eV. The transitions between bands are smeared by 0.1 eV, and their lifetimes, which would smooth peaks and dips, are left out.", "A reflectance is a flat surface's at normal incidence, and the colour is that of its mirror reflection in daylight. They and ε are means over polarisations. The film is free-standing and has that mean ε, and the sunlight is AM1.5G. The sphere is far smaller than the wavelength, and a value for a range is a mean over photon energy. The dip is the lowest clear local minimum from 390 to 750 nm, and its place is only rough.", "r²SCAN puts the filled d bands of Au too high, so any transitions from them begin too low, in a true metal by some tenths of an eV.", "The lowest plasmon is taken as the first energy at which ε₁ rises through zero with an ε₂ under 2, or under 5 if that zero is sharp. The strongest peak of energy loss can lie far higher. Over 8 eV ε₁ often grazes zero, so the plasmon can be many eV wide, and another zero could have counted. Its energy hasn't been tested against measurement."], "values": {"unscreened_plasma_energy_of_free_electrons_eV": 5.94, "least_unscreened_plasma_energy_over_polarisations_eV": 5.39, "polarisation_of_plasmon_and_onset": "across c", "lowest_plasmon_eV": 12.6, "interband_onset_eV": null, "reflectance_percent": {"450 nm": 46, "550 nm": 54, "633 nm": 66, "650 nm": 66}, "permittivity_at_633_nm": {"ε1": -9.2, "ε2": 12}, "dip_in_reflectance": {"wavelength_nm": 400, "reflectance_percent": 42}, "interband_ε2": {"0.5 eV": 90, "0.75 eV": 40, "1 eV": 31, "1.25 eV": 24, "1.5 eV": 18, "2 eV": 11, "3 eV": 9.0, "5 eV": 6.8}, "plasmonic_quality_−ε1/ε2_at_633_nm": 0.78, "colour_CIELAB": {"L*": 80, "a*": 4, "b*": 10, "C*": 11}, "sunlight_absorbed_by_an_opaque_piece_percent": 33, "daylight_through_a_10_nm_film_percent": 37, "width_of_hyperbolic_range_eV": 0.0, "absorption_of_a_small_sphere_in_water_um2_per_um3": {"400 to 700 nm": 25, "700 to 1350 nm": 4.4}, "mean_interband_ε2_from_800_to_2500_nm": 37}, "structure": {"cell": {"a": 4.442, "c": 6.693}, "sites": [["Y", "1a", 0, 0, 0], ["Ag", "1b", 0, 0, 0.5], ["Au", "2d", "1/3", "2/3", 0.2686], ["Ga", "2d", "1/3", "2/3", 0.7084]], "relaxed_in": "r²SCAN", "starting_structure": "a calculated one from the Alexandria database"}, "ground_state": {"method": "r²SCAN", "program": "dft", "energy_above_hull_meV_per_atom": 23, "magnetic_order": "none"}, "notes_on_the_results": {"notes": ["The free electrons' plasma energy is 5.94 eV (6.2 across c and 5.4 along c). The plasmon is given for light polarised across c, where the crystal conducts best. That polarisation's ε₁ first rises through zero at 2.91 eV, but with an ε₂ of 9.5 that is too damped to count as a plasmon. The lowest zero that is sharp, or has little loss, is the plasmon at 12.60 eV.", "For light polarised across c, the ε₂ of the transitions between bands is already over 1 at 0.3 eV, the lowest energy that is looked at, so no onset is given. A clear window, in which it stays under 1 just above the plasmon, is looked for only where the plasmon lies under 5 eV.", "At 633 nm, depending on the polarisation, it reflects 67% across c and 62% along c, a contrast of 5 points.", "The absorption of a small sphere of it in water has no strong, clear peak between 0.5 and 5 eV, but rises to 75 μm² per μm³ by 5 eV. The sphere's plasmon needs ε₁ near −3.5 and a small ε₂.", "From 3.54 eV to 4.22 eV, ε₁ is negative for one polarisation and positive for another, and that is the widest of several such stretches. But to count as hyperbolic it has to be larger in size than ε₂ in both, and no such range is 0.05 eV wide. Within that stretch it comes nearest at 3.78 eV, where ε is −1.6 + 12i across c and 0.88 + 7.3i along c."]}, "run_times": {"this_property": ["r²SCAN single point with independent-particle optics (6 atoms, 700 k-points, 88 bands, k·p interpolation between the k-points): 58 s on 4 vCPUs (AMD EPYC)."]}}